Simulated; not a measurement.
{"formula": "BaSiO3", "space_group": "P2_12_12_1", "property": "core-level binding energy in X-ray photoemission", "of": {"line": "Si 2p3/2"}, "method": {"name": "HSE06 without the valence electrons' spin–orbit coupling, with a core electron taken out of one atom in a supercell of 80 atoms, and the valence electrons relaxed (ΔSCF)", "program": "dft", "known_error": "In our tests without moments, this calculation in HSE06 missed 25 measured lines of B to Ti by 0.45 eV on average, mostly on the low side."}, "notes": ["The hole leaves the supercell charged. The DFT code adds 0.66 eV for its periodic images, with the electrons' permittivity of 2.8 that it gives in r²SCAN.", "Counted from the valence band's top, an energy tells as much of that top as of the atom's charge, and a spectrum that is counted from the Fermi level would lie higher.", "The energies are the calculation's own, with no measured line to set their scale. In the supercell, the DFT code's search for a lower state of the electrons was off. Satellites, vibrations and surfaces are left out.", "The remaining notes are on the crystal's structure and ground state.", "A real form can lie above another if it is made at high pressure or temperature. DFT can also misrank two forms, as r²SCAN puts rutile above anatase, and hcp Co above bcc.", "The gap in r²SCAN is typically 20 to 30% too narrow, by our tests."], "structure": {"cell": {"a": 4.589, "b": 5.618, "c": 12.475}, "sites": [["Ba", "4a", 0.229, 0.1867, 0.1426], ["Si", "4a", 0.1759, 0.8004, 0.9266], ["O", "4a", 0.1771, 0.2794, 0.5434], ["O", "4a", 0.2408, 0.0762, 0.904], ["O", "4a", 0.2436, 0.6141, 0.8329]], "relaxed_in": "r²SCAN", "starting_structure": "a calculated one from the Materials Project"}, "values": {"binding_energy_from_the_valence_band_top_eV": 98.34, "counted_from": "the valence band's top"}, "ground_state": {"method": "r²SCAN", "program": "dft", "energy_above_hull_meV_per_atom": 15, "magnetic_order": "none"}, "notes_on_the_results": {"notes": ["The same calculation in plain r²SCAN gives 100.86 eV. Part of that difference is the core's own, and alike in all of the element's crystals.", "The remaining notes are on the crystal's structure and ground state.", "The crystal lies 15 meV per atom above another structure of this formula, one from the Materials Project in space group C2/c."]}, "run_times": {"this_property": ["HSE06 single point (20 atoms, 16 k-points): 22 s on 16 vCPUs (AMD EPYC).", "r²SCAN DFPT permittivity and Born charges with their ground state (20 atoms, 32 k-points, further k-points of its own for the field's response): 21 s on 16 vCPUs (Intel Xeon).", "pydefect, image-charge correction: 2 s on 4 vCPUs (AMD EPYC).", "HSE06 ΔSCF core-level binding energy from a ground state and a spin-polarised core-hole run (80 atoms, 4 k-points): 29 min on 32 vCPUs (AMD EPYC).", "r²SCAN single point (20 atoms, 16 k-points): 10 s on 4 vCPUs (AMD EPYC).", "r²SCAN ΔSCF core-level binding energy from a ground state and a spin-polarised core-hole run (80 atoms, 4 k-points): 98 s on 16 vCPUs (AMD EPYC).", "Together these used 16 vCPU-hours."]}}